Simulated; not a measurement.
{"material": "amorphous Ge₃₇Sb₃₁Se₃₂", "family": "selector and phase-change alloys", "design": {"base": "Sb", "second": "Ge", "second_percent": 37, "third": "Se", "third_percent": 32, "fourth": null, "fourth_percent": 0}, "nominal_atomic_percent": {"Ge": 37.0, "Sb": 31.0, "Se": 32.0}, "method": "One cell of this glass, which learned potentials quenched from the melt and DFT then relaxed. One cell's values scatter about the glass's. The melts were cooled under a load, which was chosen to bring six trial glasses near their measured densities. So fast a quench leaves more disorder than a real glass has, and the composition may really crystallise or unmix. VASP then calculated the cells in r²SCAN+rVV10 at one k-point, without spin. A cell counts as relaxed if no force is over 0.15 eV/Å. A learned potential proposes how the ions follow a strain or a field, and directions in which it slides are pinned. That can leave one cell's modulus a fifth too high. The moduli are Voigt's averages, an upper bound. Neighbours are counted within 0.4 Å of the sum of their covalent radii but not across four-membered rings, and their means are over the atoms. The mean bond length averages each kind of bond's median. The formation energy is from the elements' crystals and molecules, whose runs had their own cutoff and k-meshes, with no correction. The electrons' responses are plain r²SCAN's. The spectrum is of independent electrons on a finer mesh, with the empty bands raised by HSE06's shift. Tauc's line is fitted where α is 100,000 to 400,000 per cm. The index is at 1550 nm, from that spectrum alone. The index leaves out the defects' absorption, below the Tauc gap or under 0.25 eV in r²SCAN. A nearly gapless cell's index can be a fifth from the others'.", "check_against_measurements": {"summary": "Against measurements on chalcogenide films and glasses, this method's mean error, and its root-mean-square error in a change, were: density 3% low and 4% (32 cases, and 1 with no value); Young's modulus 14% low and 20% (32 cases); index 7% high and 11% (18 cases); dielectric constant κ 4% high and 24% (8 cases, and 2 with no value); Tauc gap 22% low and 29% (27 cases). Over amorphous materials of all sorts, they were 1% high and 2% for 50 bond lengths, and 1% high and 13% for 53 coordination numbers. Between like materials the Tauc gap did no better than predicting no change. There were too few cases to judge dielectric constant κ. No formation energy or thermal conductivity was compared.", "properties": {"density": {"bar": "met", "least_change_taken_as_resolved": "10%"}, "Young's modulus": {"bar": "missed, with an error in a change of 20%, against a bar of 13% and 44% for predicting no change", "least_change_taken_as_resolved": "22%"}, "refractive index": {"bar": "missed, with an error in a change of 11%, against a bar of 3.5% and 22% for predicting no change", "least_change_taken_as_resolved": "13%"}, "mean bond length": {"bar": "missed, with an error in a change of 2.7% among films, against a bar of 2% and 22% for predicting no change", "least_change_taken_as_resolved": "4%"}, "mean coordination number": {"bar": "missed, with an error in a change of 13% (15% among films), against a bar of 10% and 69% for predicting no change", "least_change_taken_as_resolved": "17%"}}, "failed": {"Tauc gap, between like materials": "an error in a change of 29%, against a bar of 9% and 24% for predicting no change"}}, "atoms_in_the_cell": {"Ge": 36, "Sb": 30, "Se": 31}, "density_g_per_cm3": 5.419, "youngs_modulus_gpa": 38.45, "mean_coordination": 3.155, "mean_bond_length_angstrom": 2.628, "formation_energy_ev_per_atom": -0.023, "bulk_modulus_gpa": 26.058, "shear_modulus_gpa": 15.33, "failures": [], "structure_from_the_learned_potential": {"cubic_cell_side_angstrom": 13.866, "positions_angstrom": {"Ge": [[8.214, 4.497, 7.939], [10.737, 6.308, 1.261], [4.722, 11.607, 5.933], [1.385, 0.647, 4.746], [5.211, 8.547, 0.936], [10.059, 11.68, 9.838], [2.113, 10.775, 6.315], [1.57, 13.814, 12.677], [12.641, 10.728, 7.673], [1.673, 6.728, 10.671], [9.28, 9.196, 6.425], [1.695, 3.878, 7.973], [13.549, 2.493, 7.728], [2.477, 7.874, 3.54], [3.414, 6.375, 6.965], [9.812, 2.781, 13.49], [11.432, 13.703, 10.424], [0.155, 7.217, 2.797], [13.661, 4.248, 4.266], [0.906, 1.902, 1.844], [8.59, 13.633, 4.117], [9.967, 0.412, 0.266], [10.225, 11.231, 7.423], [1.888, 7.405, 13.066], [10.993, 3.531, 10.264], [0.714, 5.841, 0.792], [9.455, 4.269, 1.471], [0.128, 9.766, 9.553], [12.38, 9.108, 13.622], [13.448, 0.364, 9.055], [7.886, 11.337, 3.237], [10.089, 5.739, 11.244], [9.746, 7.648, 9.618], [11.578, 7.107, 3.462], [7.435, 13.31, 8.449], [6.807, 11.604, 0.984]], "Sb": [[9.908, 3.064, 3.755], [4.684, 13.092, 1.744], [4.333, 11.016, 11.471], [1.694, 4.079, 10.632], [12.308, 3.048, 12.519], [5.745, 3.424, 8.737], [7.162, 7.536, 2.443], [12.059, 11.221, 3.956], [9.809, 9.4, 3.79], [7.585, 13.574, 13.234], [4.316, 13.64, 12.765], [2.283, 10.043, 13.225], [6.5, 9.794, 12.898], [3.886, 3.305, 6.566], [6.73, 8.747, 7.126], [3.241, 4.734, 1.498], [3.562, 0.47, 7.33], [12.311, 0.123, 12.902], [7.681, 2.799, 11.818], [8.958, 7.977, 0.188], [5.358, 2.694, 13.554], [4.496, 4.836, 10.834], [3.888, 7.499, 9.503], [7.205, 3.443, 4.724], [12.278, 6.342, 12.973], [6.998, 5.029, 0.99], [3.382, 10.063, 2.103], [7.494, 5.703, 12.047], [5.326, 0.738, 9.611], [13.67, 10.912, 12.019]], "Se": [[0.541, 13.566, 2.564], [1.655, 0.455, 10.234], [3.268, 8.553, 5.71], [7.272, 5.709, 5.992], [9.849, 1.444, 9.644], [5.318, 13.857, 5.44], [6.581, 1.22, 1.579], [11.227, 5.11, 4.854], [13.501, 7.454, 9.706], [12.014, 4.243, 8.263], [8.318, 2.288, 6.764], [13.842, 12.773, 7.203], [10.351, 10.176, 0.53], [12.87, 3.3, 2.033], [10.517, 13.628, 2.488], [7.381, 7.958, 9.535], [13.238, 9.532, 5.702], [10.518, 12.922, 5.73], [4.049, 6.076, 3.551], [1.029, 5.876, 6.886], [13.094, 1.99, 5.4], [7.91, 12.116, 10.693], [10.602, 7.475, 7.413], [4.186, 6.689, 13.564], [2.369, 10.183, 8.744], [1.711, 2.287, 13.531], [5.957, 11.174, 8.026], [2.461, 2.639, 3.489], [13.623, 9.473, 1.89], [10.785, 9.592, 10.737], [5.989, 10.22, 4.289]]}}, "structure_relaxed_by_dft": {"cubic_cell_side_angstrom": 13.874, "positions_angstrom": {"Ge": [[8.485, 4.456, 7.801], [10.798, 6.177, 1.21], [4.661, 11.614, 5.915], [1.488, 0.543, 4.612], [5.141, 8.542, 1.027], [10.0, 11.661, 9.937], [2.039, 11.016, 6.358], [1.574, 0.108, 12.53], [12.53, 10.823, 7.663], [1.669, 6.884, 10.729], [9.22, 9.271, 6.356], [1.71, 3.921, 7.995], [13.565, 2.522, 7.717], [2.422, 7.945, 3.668], [3.433, 6.446, 7.028], [9.847, 2.458, 13.486], [11.534, 13.637, 10.467], [0.158, 7.253, 2.832], [13.793, 4.269, 4.356], [1.067, 1.928, 1.762], [8.373, 13.693, 4.183], [9.979, 13.843, 0.088], [10.075, 11.291, 7.494], [1.781, 7.549, 13.131], [11.013, 3.469, 10.32], [0.713, 5.842, 0.859], [9.606, 4.041, 1.443], [0.069, 10.003, 9.567], [12.36, 8.965, 13.785], [13.465, 0.384, 9.019], [7.777, 11.415, 3.243], [10.115, 5.699, 11.17], [9.757, 7.61, 9.518], [11.586, 7.073, 3.48], [7.451, 13.231, 8.416], [6.663, 11.688, 1.023]], "Sb": [[10.247, 2.856, 3.708], [4.508, 13.164, 1.776], [4.273, 11.019, 11.525], [1.638, 4.206, 10.648], [12.352, 3.017, 12.576], [5.865, 3.461, 8.704], [7.162, 7.472, 2.485], [11.911, 11.336, 3.988], [9.679, 9.492, 3.676], [7.385, 13.666, 13.222], [4.333, 13.673, 12.731], [2.22, 10.19, 13.331], [6.431, 9.808, 12.989], [3.946, 3.428, 6.583], [6.692, 8.739, 7.073], [3.225, 4.837, 1.563], [3.569, 0.503, 7.179], [12.584, 13.746, 12.927], [7.687, 2.804, 11.842], [8.949, 7.883, 0.183], [5.353, 2.896, 13.684], [4.491, 4.83, 10.825], [3.986, 7.486, 9.604], [7.509, 3.025, 4.695], [12.337, 6.005, 12.884], [7.159, 4.99, 0.976], [3.333, 10.105, 2.204], [7.528, 5.666, 11.974], [5.312, 0.743, 9.474], [13.458, 10.905, 12.209]], "Se": [[0.464, 13.621, 2.395], [1.744, 0.413, 10.067], [3.177, 8.667, 5.849], [7.665, 5.484, 5.707], [9.866, 1.352, 9.794], [5.374, 13.848, 5.349], [6.419, 1.247, 1.64], [11.386, 5.035, 4.875], [13.51, 7.678, 9.768], [11.991, 4.242, 8.291], [8.598, 2.143, 6.872], [13.696, 12.85, 7.096], [10.295, 10.117, 0.629], [13.121, 3.431, 2.03], [10.313, 13.841, 2.506], [7.373, 7.835, 9.445], [13.108, 9.616, 5.674], [10.388, 12.957, 5.762], [4.034, 6.184, 3.625], [1.038, 5.97, 6.956], [13.235, 1.946, 5.371], [7.816, 12.111, 10.733], [10.647, 7.583, 7.322], [4.106, 6.748, 13.566], [2.303, 10.385, 8.791], [1.786, 2.451, 13.432], [5.869, 11.11, 8.043], [2.708, 2.456, 3.396], [13.595, 9.551, 2.015], [10.669, 9.536, 10.833], [5.912, 10.172, 4.258]]}}, "run_times": ["melt and quench on a learned NEP in LAMMPS, and an anneal on PET-MAD-S 1.6, 6 runs (97 to 103 atoms): 792 to 1,277 s each on 4 vCPUs (AMD EPYC, Intel Xeon).", "r²SCAN+rVV10 relaxation in VASP, 6 runs (97 to 103 atoms): 567 to 1,208 s each on 16 vCPUs (AMD EPYC).", "r²SCAN response to a field in VASP, 3 runs (97 to 103 atoms): 2,648 to 2,797 s each on 16 vCPUs (AMD EPYC).", "r²SCAN+rVV10 force constants in VASP, 3 runs (97 to 103 atoms): 427 to 681 s each on 16 vCPUs (AMD EPYC, Intel Xeon).", "r²SCAN+rVV10 elastic constants in VASP, 6 runs (97 to 103 atoms): 722 to 1,127 s each on 16 vCPUs (AMD EPYC, Intel Xeon).", "HSE06 levels in VASP, 4 runs (97 to 103 atoms): 144 to 260 s each on 16 vCPUs (AMD EPYC, Intel Xeon).", "r²SCAN optical spectrum in VASP, 4 runs (97 to 103 atoms): 345 to 675 s each on 16 vCPUs (AMD EPYC, Intel Xeon).", "r²SCAN response to a field in VASP, with no result: 9,234 s on 16 vCPUs (AMD EPYC)."]}